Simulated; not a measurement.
{"formula": "NaCrO2", "space_group": "R-3m", "property": "phonon spectrum", "method": {"name": "harmonic phonons by finite displacements in r²SCAN+U", "program": "The DFT code for the forces and phonopy 4.13 for the interpolation, with our own scripts for the force constants and sums", "known_error": "In our tests of r²SCAN on magnetic insulators, mostly with a U, the highest optical frequency at Γ, without any longitudinal shift, was typically 1% from the measured one and at worst 35% (17 crystals), and the entropy, which lacks the spins' part, up to 22% too low (4)."}, "notes": ["The force constants are from frozen waves at 12 distinct wavevectors, on a superlattice that is at least 10 Å across.", "In its magnetic state the force constants repeat in a cell 2 times the primitive one, in which modes are counted.", "The LO–TO splitting is from Born charges and ε∞ found by perturbation theory with PBEsol+U, on the crystal as relaxed in PBEsol+U, with a U of 2.8 eV on Cr, so the longitudinal modes and the highest frequency are less sure than the rest.", "The modes are counted in a larger cell than the crystal's primitive one, and each wave holds several of the crystal's own. So Γ, the zone's boundary and a wave that doubles the cell are here the larger cell's, and no frequency counts as the crystal's value at one of those.", "The sums over the modes are given whether or not the crystal survives to each temperature, and leave out anharmonicity, thermal expansion and the spins' part.", "An instability between the calculated wavevectors could be missed, as could a weak one to a uniform strain.", "The Debye temperature is that of a Debye spectrum with the same mean frequency, and can lie far from the usual one, which rests on the sound waves.", "The dispersion's lines are in the reciprocal axes of the conventional cell, and run from Γ up to the wave that doubles the cell in which modes are counted, so each point also has the modes that are folded onto it. A point with * is interpolated, which is least sure for the lowest branches, and can make a real mode imaginary. At ζ = 0 the longitudinal modes have their shift for that direction. The moments make some equivalent directions unlike. Each line is only one of those, and its indices don't say which.", "Wavevectors q are in the reciprocal axes of the conventional cell.", "The remaining notes are on the crystal's structure and ground state.", "In our tests on oxides, the gap in r²SCAN with a U missed measured ones by 0.5 eV on average, and was about as often too wide as too narrow.", "r²SCAN+U can choose the wrong magnetic order, or give one to a crystal that really has none."], "caution": "The crystal's structure or ground state is in some doubt; see the notes after the results.", "structure": {"cell": {"a": 2.977, "c": 15.889}, "sites": [["Na", "3a", 0, 0, 0], ["Cr", "3b", 0, 0, 0.5], ["O", "6c", 0, 0, 0.233]], "relaxed_in": "r²SCAN+U (U = 1 eV on Cr)", "starting_structure": "a calculated one from the Materials Project"}, "values": {"has_imaginary_modes": false, "highest_frequency_cm-1": 657, "dispersion_in_the_larger_cell_cm-1": {"(ζ, 0, 0)": {"ζ = 0": [0, 0, 0, 194, 195, 199, 230, 243, 260, 308, 313, 388, 427, 439, 451, 453, 459, 461, 492, 530, 566, 571, 584, 656], "ζ = 3/8*": [189, 205, 218, 231, 233, 254, 270, 274, 279, 300, 339, 365, 436, 440, 445, 447, 459, 470, 496, 498, 505, 523, 581, 607], "ζ = 3/4*": [149, 156, 207, 218, 235, 237, 262, 269, 271, 293, 302, 358, 435, 437, 448, 455, 459, 486, 495, 504, 510, 567, 584, 610], "ζ = 9/8*": [118, 122, 161, 178, 205, 208, 234, 254, 275, 295, 299, 371, 438, 444, 450, 455, 464, 474, 496, 507, 510, 579, 587, 631], "ζ = 3/2": [194, 194, 226, 226, 244, 244, 252, 252, 309, 309, 376, 376, 431, 431, 439, 439, 457, 457, 489, 489, 525, 525, 585, 585]}, "(ζ, ζ, 0)": {"ζ = 0": [0, 0, 0, 194, 196, 198, 230, 243, 260, 308, 313, 388, 426, 439, 451, 453, 461, 462, 492, 530, 566, 571, 584, 655], "ζ = 1/6*": [156, 169, 184, 191, 219, 229, 243, 249, 270, 284, 291, 313, 441, 442, 452, 454, 468, 470, 503, 516, 534, 554, 611, 624], "ζ = 1/4*": [149, 156, 207, 218, 235, 237, 262, 269, 271, 293, 302, 358, 435, 437, 448, 455, 459, 486, 495, 504, 510, 567, 584, 610], "ζ = 1/3*": [171, 190, 221, 235, 242, 248, 254, 267, 280, 302, 344, 359, 419, 441, 454, 460, 465, 465, 495, 502, 503, 553, 565, 614], "ζ = 1/2": [194, 194, 226, 226, 244, 244, 252, 252, 309, 309, 376, 376, 431, 431, 439, 439, 458, 458, 489, 489, 525, 525, 585, 585]}, "(0, 0, ζ)": {"ζ = 0": [0, 0, 0, 194, 195, 196, 230, 243, 260, 308, 369, 388, 426, 439, 451, 453, 458, 461, 463, 492, 530, 571, 584, 642], "ζ = 3/8*": [32, 32, 57, 192, 193, 195, 234, 245, 260, 307, 361, 386, 428, 440, 451, 453, 458, 461, 463, 493, 528, 574, 584, 643], "ζ = 3/4*": [62, 62, 110, 184, 185, 195, 242, 250, 259, 304, 340, 382, 434, 441, 452, 454, 458, 459, 463, 492, 525, 581, 582, 645], "ζ = 9/8*": [85, 85, 153, 174, 175, 195, 249, 259, 260, 298, 315, 379, 440, 444, 452, 455, 457, 457, 463, 490, 525, 580, 588, 647], "ζ = 3/2": [95, 95, 169, 170, 172, 196, 251, 258, 266, 294, 303, 377, 443, 445, 452, 456, 456, 457, 463, 488, 525, 579, 590, 648]}}, "density_of_states": {"bin_width_cm-1": 40, "percent_of_modes": [0, 0, 1, 3, 7, 11, 13, 9, 3, 3, 5, 19, 12, 4, 6, 4, 1]}, "mean_frequency_cm-1": 372, "mean_frequency_by_element_cm-1": {"Na": 241, "Cr": 316, "O": 465}, "debye_temperature_of_the_mean_frequency_K": 713, "widest_gap_cm-1": 30, "branch_groups": [{"branches": 12, "range_cm-1": [0, 388], "kinetic_energy_percent": {"Na": 49, "Cr": 38, "O": 13}}, {"branches": 12, "range_cm-1": [418, 657], "kinetic_energy_percent": {"O": 87, "Cr": 12}}], "zero_point_energy_meV_per_atom": 69.1, "vibrational_free_energy_meV_per_atom": {"50 K": 69, "100 K": 68, "200 K": 63, "298 K": 50, "600 K": -25, "1000 K": -180}, "vibrational_entropy_J_per_K_mol_atoms": {"50 K": 0.3, "100 K": 2.4, "200 K": 9.2, "298 K": 15.9, "600 K": 30.9, "1000 K": 43.0}, "isochoric_heat_capacity_J_per_K_mol_atoms": {"50 K": 1.0, "100 K": 5.7, "200 K": 14.4, "298 K": 18.9, "600 K": 23.2, "1000 K": 24.3}, "isochoric_specific_heat_at_298_K_J_per_g_K": 0.708, "mean_on_site_force_constant_N_per_m": {"Na": 83, "Cr": 357, "O": 214}, "rms_displacement_along_one_axis_at_298_K_Å": {"Na": 0.085, "Cr": 0.055, "O": 0.065}, "rms_displacement_along_one_axis_at_0_K_Å": {"Na": 0.057, "Cr": 0.035, "O": 0.05}, "rms_displacement_by_axis_at_298_K_Å": {"Na": {"c": 0.08, "perpendicular to c": 0.087}, "Cr": {"c": 0.059, "perpendicular to c": 0.053}, "O": {"c": 0.067, "perpendicular to c": 0.064}}}, "measured": ["Measured: standard entropy 81.2 J/(mol K) (hexagonal, 298 K).", "Measured: standard entropy 83.3 J/(mol K) (298 K)."], "ground_state": {"method": "r²SCAN+U", "program": "dft", "energy_above_hull_meV_per_atom": 0, "magnetic_order": "antiferromagnetic"}, "notes_on_the_results": {"notes": ["At Γ the optical modes are at 194, 195, 196, 230, 243, 260, 308, 313, 388, 426, 439, 451, 453, 458, 461, 463, 492, 530, 566, 571 and 584 cm⁻¹. That is without the field of a longitudinal wave, with which the highest is 656 cm⁻¹.", "On the zone's boundary, where a wave doubles the cell, the lowest mode at each point is 95 cm⁻¹ at q = (0, 0, 3/2), 151 cm⁻¹ at q = (1/4, 0, 1), 155 cm⁻¹ at q = (0, 1/4, 1/2), 194 cm⁻¹ at q = (0, 1/2, 1), 196 cm⁻¹ at q = (1/2, 0, 1/2), 216 cm⁻¹ at q = (1/4, 1/4, 0) and 220 cm⁻¹ at q = (1/4, 1/4, 3/2). The softest has 67% of its kinetic energy on Cr and 33% on O, and moves the atoms mostly perpendicular to c. Cr moves furthest.", "The forces are those of its calculated antiferromagnetic order at 0 K.", "The remaining notes are on the crystal's structure and ground state.", "A non-collinear magnetic order, of which none was calculated, is likely to be lower.", "In its magnetic order, a distortion strains the crystal by up to 0.3% and shifts atoms by up to 0.01 Å, which is averaged out in the structure that is given."]}, "run_times": {"this_property": ["r²SCAN+U single point, 84 runs (spin-polarised): from 8 s (16 atoms, 128 k-points) to 47 s (32 atoms, 64 k-points) on 16 vCPUs (AMD EPYC), summing to 44 min.", "PBEsol+U single point (16 atoms, 60 k-points, spin-polarised): 9 s on 4 vCPUs (AMD EPYC).", "PBEsol+U single point (16 atoms, 240 k-points, spin-polarised): 7 s on 16 vCPUs (AMD EPYC).", "PBEsol+U relaxation (16 atoms, 60 k-points, spin-polarised, 6 steps): 9 s on 16 vCPUs (AMD EPYC).", "PBEsol+U single point with band energies, 3 runs (16 atoms, 240 k-points, spin-polarised): from 9 s (bands at 28 k-points) to 15 s (bands at 127 k-points) on 16 vCPUs (AMD EPYC), summing to 33 s.", "PBEsol+U DFPT permittivity and Born charges with their ground state (16 atoms, 90 k-points, further k-points of its own for the field's response, spin-polarised): 18 s on 16 vCPUs (AMD EPYC).", "phonopy, phonon spectrum and thermal properties from given force constants (8 atoms): 3 s on 4 vCPUs (AMD EPYC).", "phonopy, phonon density of states from given force constants (8 atoms): 2 s on 4 vCPUs (AMD EPYC).", "phonopy, phonon dispersion from given force constants (8 atoms): 2 s on 4 vCPUs (AMD EPYC).", "Together these used 12 vCPU-hours."]}}